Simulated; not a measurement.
{"formula": "C2H10AlB5N2O10", "space_group": "Pc", "property": "surface energy and band edges", "of": {"face": "(1 0 -1)", "terminations": ["H, with H at 0.68 Å, NH at 0.96 Å, O (out of AlO3H) at 1.10 Å, H at 1.27 Å, C (out of CO2) at 1.37 Å and H at 1.62 Å beneath it as cut", "2 O (out of CO2), with AlO2H (out of AlO3H) at 0.28 Å, 2 B at 0.64 Å, BH at 0.86 Å, O at 0.95 Å, NH at 1.19 Å and H at 1.48 Å beneath it as cut"]}, "method": {"name": "r²SCAN+rVV10 on a slab", "program": "dft"}, "notes": ["The cut isn't flat, but goes round some atoms.", "The cut breaks 2.2 B–O (1.45 Å) and 1.1 Al–O (1.77 Å) bonds per nm², besides 4.4 H···O (1.65 to 1.78 Å) hydrogen bonds, for the two new faces together.", "The slab's two sides differ, so its energy and stress are their means, and any pair of numbers is in the order of the terminations.", "The slab is bare and stoichiometric. A learned potential (PET-OMat) chose its cut.", "The remaining notes are on the crystal's structure and ground state.", "The gap in r²SCAN+rVV10 is typically 20 to 30% too narrow, by our tests."], "caution": "Some of these results are doubtful; see the notes after them.", "structure": {"cell": {"a": 6.657, "b": 7.963, "c": 10.382, "beta": 98.04}, "sites": [["N", "2a", 0, 0.1068, 0], ["N", "2a", 0.0525, 0.3129, 0.6808], ["H", "2a", 0.0783, 0.0692, 0.7558], ["H", "2a", 0.0804, 0.4362, 0.7072], ["H", "2a", 0.1519, 0.1141, 0.043], ["H", "2a", 0.1384, 0.2826, 0.6074], ["H", "2a", 0.2591, 0.2128, 0.8336], ["H", "2a", 0.8017, 0.2205, 0.8511], ["H", "2a", 0.9085, 0.1346, 0.0718], ["H", "2a", 0.8992, 0.3048, 0.6435], ["H", "2a", 0.9636, -0.012, 0.9663], ["H", "2a", 0.9856, 0.3561, 0.9359], ["Al", "2a", 0.5016, 0.1953, 0.4801], ["B", "2a", 0.105, 0.262, 0.3686], ["B", "2a", 0.3682, 0.3158, 0.2167], ["B", "2a", 0.5589, 0.12, 0.0944], ["B", "2a", 0.5964, 0.4566, 0.6666], ["B", "2a", 0.7413, 0.2931, 0.2765], ["C", "2a", 0.0998, 0.1976, 0.7926], ["C", "2a", 0.9604, 0.2311, 0.8937], ["O", "2a", 0.169, 0.3202, 0.2572], ["O", "2a", 0.2377, 0.2118, 0.474], ["O", "2a", 0.3749, 0.1781, 0.1217], ["O", "2a", 0.406, 0.4765, 0.1585], ["O", "2a", 0.5387, 0.2799, 0.3271], ["O", "2a", 0.5712, -0.013, 0.4945], ["O", "2a", 0.6296, 0.3056, 0.6107], ["O", "2a", 0.7355, 0.1729, 0.1679], ["O", "2a", 0.7615, 0.4629, 0.2321], ["O", "2a", 0.9022, 0.2482, 0.3795]], "relaxed_in": "r²SCAN+rVV10", "starting_structure": "a measured one from the Crystallography Open Database", "slab": {"atoms": 180, "thickness_A": 17.8, "surface_cell": {"a": 7.96, "b": 11.52, "gamma": 90.0}}}, "values": {"mean_surface_energy_J_per_m2": null, "ionisation_energy_eV": null, "electron_affinity_eV": null}, "ground_state": {"method": "r²SCAN+rVV10", "program": "dft", "energy_above_hull_meV_per_atom": 46, "magnetic_order": "none"}, "notes_on_the_results": {"notes": ["As cut, the slab has an electric field inside, from a polar cut or from charge that passes between its sides, and it wasn't relaxed. Another termination of this face needn't have one. Such a field tilts a slab's levels, and makes its energy depend on its thickness. So its figures are unreliable, and none is given as a value."], "on_the_method": {"known_error": "None applies, since it gives no value."}}, "run_times": {"this_property": ["The learned potential PET-OMat, first guess at the structure, which DFT may not use (60 atoms): 20 s on 4 vCPUs (AMD EPYC).", "The learned potential PET-OMat, screening and relaxations of candidate slabs, 6 runs: from 7.3 min (at most 128 atoms, 1 face) to 20 min (at most 200 atoms, 7 faces) on 16 vCPUs, summing to 69 min.", "r²SCAN+rVV10 single point, 15 runs: from 17 s (60 atoms, 30 k-points) to 2.0 min (180 atoms, 8 k-points, cell with vacuum) on 16 vCPUs (Intel Xeon), summing to 12 min.", "r²SCAN+rVV10 relaxation in a fixed cell, 4 runs (6 k-points, cell with vacuum): from 78 s (120 atoms, 13 steps) to 2.1 min (180 atoms, 8 steps) on 16 vCPUs (Intel Xeon), summing to 7.0 min.", "r²SCAN+rVV10 single point with band energies, 4 runs: from 10 s (60 atoms, 12 k-points, bands at 1 k-point) to 3.3 min (180 atoms, 6 k-points, bands at 14 k-points, cell with vacuum) on 16 vCPUs (Intel Xeon), summing to 6.5 min.", "HSE06 single point, 3 runs: from 39 s (60 atoms, 12 k-points) to 2.0 min (120 atoms, 4 k-points, cell with vacuum) on 16 vCPUs (Intel Xeon), summing to 4.0 min.", "Together these used 26 vCPU-hours.", "These runs were for 5 cuts of its faces together."]}}